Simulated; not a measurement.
{"formula": "K3Cu(CN)4", "space_group": "R3c", "property": "large polarons", "method": {"name": "r²SCAN, by Fröhlich's model and Feynman's solution of it, from the band masses, the Born charges and the vibrations at Γ", "program": "dft", "known_error": "In our tests on six simple semiconductors and halides, the electrons' coupling lay within 20% of the value that follows from measurements in five (listed by Devreese, arXiv:cond-mat/0004497) and was half of it in CuCl (whose measured phonon we took from memory), and holes, edges of d or f bands and compounds of Pb, Bi or Po weren't tested."}, "notes": ["Masses are in electron masses, at the polar phonons' energy from each band edge, and α is the Fröhlich coupling. The model leaves out short-range forces, which can trap a carrier whatever its α.", "Here k is in the reciprocal vectors of the cell that is given.", "The remaining notes are on the crystal's structure and ground state.", "The gap in r²SCAN is typically 20 to 30% too narrow, by our tests."], "values": {"electron_frohlich_coupling": 11.5, "electron_polaron_binding_meV": null, "electron_polaron_mass_m_e": null, "hole_frohlich_coupling": null, "hole_polaron_binding_meV": null, "hole_polaron_mass_m_e": null, "mean_longitudinal_polar_phonon_meV": 21}, "structure": {"cell": {"a": 9.64, "c": 17.042}, "sites": [["K", "18b", 0.044, 0.4275, 0], ["Cu", "6a", 0, 0, 0.0567], ["C", "6a", 0, 0, 0.1712], ["C", "18b", 0.0171, 0.1971, 0.5198], ["N", "6a", 0, 0, 0.2399], ["N", "18b", 0.0107, 0.3803, 0.1684]], "relaxed_in": "r²SCAN", "starting_structure": "a calculated one from the Materials Project"}, "ground_state": {"method": "r²SCAN", "program": "dft", "energy_above_hull_meV_per_atom": 44, "magnetic_order": "none"}, "notes_on_the_results": {"notes": ["ε∞ is 2.49 and ε₀ is 5.96, and 1/ε∞ − 1/ε₀, as a mean over directions, is 0.233. The longitudinal polar modes that screen most lie between 10 and 27 meV.", "Electrons, at Γ: the conductivity mass is 3.4, and α uses ⟨√m⟩² = 3.4. Summed over the polar modes, α is 11.51, and with a mean phonon of 21 meV the length √(ħ/2mω) is 7.4 Å. The polaron is bound by 347 meV, and its mass is 800. The polaron's binding and mass count as no value, since so strongly coupled a carrier may well trap itself and hop, which a large polaron's model doesn't describe.", "Holes, at the zone-boundary point k = (0, 0.5, 1): their bands are flat in some direction, so they have no mass, and the model doesn't apply."]}, "run_times": {"this_property": ["r²SCAN DFPT Γ-point phonons, permittivity and Born charges with their ground state (24 atoms, 3×3×3 k-mesh, further k-points of its own for the field's response): 51 s on 16 vCPUs (AMD EPYC).", "r²SCAN single point with band energies, 2 runs (24 atoms, 3×3×3 k-mesh): 19 s (bands at 56 k-points) and 29 s (bands at 105 k-points) on 16 vCPUs (AMD EPYC).", "r²SCAN single point with band energies, 2 runs (24 atoms, 3×3×3 k-mesh, bands at 15 k-points): 14 to 17 s each on 4 vCPUs (AMD EPYC).", "Together these used 28 vCPU-minutes."]}}